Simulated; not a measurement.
{"formula": "Cu2Cr3NbS8", "space_group": "Pmna", "property": "altermagnetism and spin splitting", "method": {"name": "r²SCAN", "program": "dft", "known_error": "Its classing of a given order agreed with a second analysis for all 137 antiferromagnets in our tests, so it is as sure as the calculated order and structure."}, "notes": ["These values belong to the calculated collinear order, which may well not be the real one, and another order would have others.", "The remaining notes are on the crystal's structure and ground state.", "r²SCAN can give a metal moments that are too large, or that the real one lacks, and can choose the wrong order."], "caution": "The crystal's structure or ground state is in some doubt; see the notes after the results.", "structure": {"cell": {"a": 7.098, "b": 6.964, "c": 9.931}, "sites": [["Cu", "4h", 0, 0.2335, 0.3744], ["Cr", "2a", 0, 0, 0], ["Cr", "4g", 0.25, 0.7438, 0.25], ["Nb", "2d", 0, 0.5, 0], ["S", "4h", 0, 0.0258, 0.7595], ["S", "4h", 0, 0.4954, 0.7526], ["S", "8i", 0.2409, 0.2456, 0.9934]], "relaxed_in": "r²SCAN", "starting_structure": "a calculated one from the Materials Project"}, "values": {"is_altermagnet": false, "largest_spin_moment_within_a_sphere_μB": 2.73, "best_other_order_less_best_altermagnet_meV_per_magnetic_atom": -9.6}, "ground_state": {"method": "r²SCAN", "program": "dft", "energy_above_hull_meV_per_atom": 0, "magnetic_order": "antiferromagnetic"}, "notes_on_the_results": {"notes": ["In the calculated order, spins are parallel out to 3.55 Å, and opposed in all of the Cr1–Cr2 pairs at 6.01 Å and in all of the Cr2–Cr2 pairs at 6.02 Å. An element's sites are numbered as they come in the structure. The real crystal's pattern can be another.", "It isn't an altermagnet, since a translation takes one spin's atoms to the other's, which makes the two spins' bands the same at every k-point. Of the orders that were searched, the best altermagnet lies 9.6 meV per Cr higher. That compares the best order of each sort on the structure and k-points of the search's rougher runs, and so leaves out what each gains by relaxing.", "The remaining notes are on the crystal's structure and ground state.", "The crystal's relaxation began in space group P222_1 with 28 atoms in the primitive cell, and ended within 0.03 Å of the higher symmetry of space group Pmna.", "The ground state's bands, in r²SCAN, touch or overlap only slightly, and that functional can close a real gap."]}}